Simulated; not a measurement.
{"formula": "LuVO4", "space_group": "I4_1/amd", "property": "core-level binding energy in X-ray photoemission", "of": {"line": "Lu 4d5/2"}, "method": {"name": "HSE06 without the valence electrons' spin–orbit coupling, with a core electron taken out of one atom in a supercell of 48 atoms, and the valence electrons relaxed (ΔSCF)", "program": "dft", "known_error": "In our tests without moments, this calculation in HSE06 put 15 measured lines of elements past Ti too low by 0.4 to 2.8 eV, so only differences between one element's crystals should be set against measurements."}, "notes": ["The hole leaves the supercell charged. The DFT code adds 0.59 eV for its periodic images, with the electrons' permittivity of 3.9 to 4.6 that it gives in r²SCAN.", "Counted from the valence band's top, an energy tells as much of that top as of the atom's charge, and a spectrum that is counted from the Fermi level would lie higher.", "The energies are the calculation's own, with no measured line to set their scale. In the supercell, the DFT code's search for a lower state of the electrons was off. Satellites, vibrations and surfaces are left out.", "The remaining notes are on the crystal's structure and ground state.", "In our tests on thirteen oxides of pentavalent V, the gap in r²SCAN was from 13% narrower than the measured one to 30% wider, and more often wider."], "structure": {"origin_choice": 2, "cell": {"a": 7.016, "c": 6.215}, "sites": [["Lu", "4a", 0, 0.75, 0.125], ["V", "4b", 0, 0.25, 0.375], ["O", "16h", 0, 0.0631, 0.1996]], "relaxed_in": "r²SCAN", "starting_structure": "a measured one from the Crystallography Open Database"}, "values": {"binding_energy_from_the_valence_band_top_eV": 187.66, "counted_from": "the valence band's top"}, "ground_state": {"method": "r²SCAN", "program": "dft", "energy_above_hull_meV_per_atom": 0, "magnetic_order": "none"}, "notes_on_the_results": {"notes": ["The same calculation in plain r²SCAN gives 188.99 eV. Part of that difference is the core's own, and alike in all of the element's crystals."]}, "run_times": {"this_property": ["HSE06 single point (12 atoms, 32 k-points): 13 s on 16 vCPUs (AMD EPYC).", "r²SCAN DFPT permittivity and Born charges with their ground state (12 atoms, 4×4×4 k-mesh, 4×4×4 k-mesh for the density and further k-points of its own for the field's response): 15 s on 4 vCPUs (AMD EPYC).", "pydefect, image-charge correction: 3 s on 4 vCPUs (AMD EPYC).", "HSE06 ΔSCF core-level binding energy from a ground state and a spin-polarised core-hole run (48 atoms, 2×2×2 k-mesh): 8.7 min on 16 vCPUs (AMD EPYC).", "r²SCAN single point (12 atoms, 32 k-points): 6 s on 4 vCPUs (AMD EPYC).", "r²SCAN ΔSCF core-level binding energy from a ground state and a spin-polarised core-hole run (48 atoms, 2×2×2 k-mesh): 22 s on 16 vCPUs (AMD EPYC).", "Together these used 2.5 vCPU-hours."]}}